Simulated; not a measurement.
{"formula": "ScRhGa3", "space_group": "Pm-3m", "property": "optical response and colour of a metal", "method": {"name": "r²SCAN", "program": "dft", "known_error": "In our tests on 21 metals, its reflectance near 633 nm missed the measured one by 4 percentage points in the median, but by 19 to 28 in copper, TiN and AuAl₂, and in an earlier test by 38 in VN."}, "notes": ["The spectrum is that of independent particles, without local fields or spin–orbit coupling. The free electrons' damping isn't calculated, but taken as 0.1 eV. The transitions between bands are smeared by 0.1 eV, and their lifetimes, which would smooth peaks and dips, are left out.", "A reflectance is a flat surface's at normal incidence, and the colour is that of its mirror reflection in daylight. They and ε are means over polarisations. The film is free-standing and has that mean ε, and the sunlight is AM1.5G. The sphere is far smaller than the wavelength, and a value for a range is a mean over photon energy. The dip is the lowest clear local minimum from 390 to 750 nm, and its place is only rough.", "The lowest plasmon is taken as the first energy at which ε₁ rises through zero with an ε₂ under 2, or under 5 if that zero is sharp. The strongest peak of energy loss can lie far higher. Over 8 eV ε₁ often grazes zero, so the plasmon can be many eV wide, and another zero could have counted. Its energy hasn't been tested against measurement."], "structure": {"cell": {"a": 6.219}, "sites": [["Sc", "3c", 0, 0.5, 0.5], ["Rh", "3d", 0.5, 0, 0], ["Ga", "1b", 0.5, 0.5, 0.5], ["Ga", "8g", 0.2175, 0.2175, 0.2175]], "relaxed_in": "r²SCAN", "starting_structure": "a calculated one, made by putting other elements into a structure from the Materials Project or the Crystallography Open Database and relaxing it with the learned potential PET-OMat"}, "values": {"unscreened_plasma_energy_of_free_electrons_eV": 2.99, "lowest_plasmon_eV": 15.23, "interband_onset_eV": null, "reflectance_percent": {"450 nm": 47, "550 nm": 51, "633 nm": 51, "650 nm": 50}, "permittivity_at_633_nm": {"ε1": 5.7, "ε2": 21}, "dip_in_reflectance": {"wavelength_nm": 470, "reflectance_percent": 46}, "interband_ε2": {"0.5 eV": 83, "0.75 eV": 37, "1 eV": 26, "1.25 eV": 24, "1.5 eV": 23, "2 eV": 22, "3 eV": 17, "5 eV": 11}, "colour_CIELAB": {"L*": 76, "a*": 1, "b*": 4, "C*": 4}, "sunlight_absorbed_by_an_opaque_piece_percent": 46, "daylight_through_a_10_nm_film_percent": 24, "absorption_of_a_small_sphere_in_water_um2_per_um3": {"400 to 700 nm": 13, "700 to 1350 nm": 5.6}, "mean_interband_ε2_from_800_to_2500_nm": 35}, "ground_state": {"method": "r²SCAN", "program": "dft", "energy_above_hull_meV_per_atom": 18, "magnetic_order": "none"}, "notes_on_the_results": {"notes": ["The mean ε₁ first rises through zero at 1.06 eV, but with an ε₂ of 26 that is too damped to count as a plasmon. The lowest zero that is sharp, or has little loss, is the plasmon at 15.23 eV.", "The mean ε₂ of the transitions between bands is already over 1 at 0.3 eV, the lowest energy that is looked at, so no onset is given. A clear window, in which it stays under 1 just above the plasmon, is looked for only where the plasmon lies under 5 eV.", "The absorption of a small sphere of it in water has no strong, clear peak between 0.5 and 5 eV, but rises to 47 μm² per μm³ by 5 eV. The sphere's plasmon needs ε₁ near −3.5 and a small ε₂."]}, "run_times": {"this_property": ["r²SCAN single point with independent-particle optics (15 atoms, 256 k-points, 204 bands, k·p interpolation between the k-points): 95 s on 4 vCPUs (AMD EPYC)."]}}